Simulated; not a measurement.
{"formula": "TlSb5S8", "space_group": "Pc", "property": "Bader charges", "method": {"name": "r²SCAN+rVV10, with Bader's analysis of the density", "program": "our DFT code", "known_error": "In our tests on over 100 crystals, our DFT code's and VASP's mean charges of an element differed by 0.01 e in the median, and by about 0.3 e at most, in perchlorates, where our DFT code's match a calculation with all the electrons."}, "notes": ["Sites are numbered by element in the order of the structure's list, and are given only where an element's atoms differ by 0.05 e or more.", "A Bader charge is not an oxidation state: in a salt it's usually smaller, and in an alloy it also counts how the atoms share the space.", "Our own script averages the atoms' charges, and gives any maximum of the density on a bond between two like atoms of a non-metal or metalloid to those atoms.", "The values leave out spin–orbit coupling.", "The remaining notes are on the crystal's structure and ground state.", "The gap in r²SCAN+rVV10 is typically 20 to 30% too narrow, by our tests."], "values": {"mean_charges_e": {"Tl": 0.66, "Sb": 1.25, "S": -0.87}, "charges_of_unlike_sites_e": {"Sb1": 1.24, "Sb2": 1.25, "Sb3": 1.28, "Sb4": 1.22, "Sb5": 1.23, "Sb6": 1.26, "Sb7": 1.29, "Sb8": 1.24, "Sb9": 1.26, "Sb10": 1.26, "S1": -0.87, "S2": -0.86, "S3": -0.84, "S4": -0.84, "S5": -0.9, "S6": -0.9, "S7": -0.86, "S8": -0.88, "S9": -0.83, "S10": -0.86, "S11": -0.84, "S12": -0.91, "S13": -0.88, "S14": -0.85, "S15": -0.83, "S16": -0.91}, "mean_basin_volumes_Å3": {"Tl": 29.0, "Sb": 22.6, "S": 27.2}}, "structure": {"cell": {"a": 8.149, "b": 19.4, "c": 12.056, "beta": 131.02}, "sites": [["Tl", "2a", 0, 0.0531, 0], ["Tl", "2a", 0.0728, 0.4443, 0.2708], ["Sb", "2a", 0.0457, 0.1288, 0.7315], ["Sb", "2a", 0.2502, 0.2629, 0.2508], ["Sb", "2a", 0.2727, 0.2273, 0.5576], ["Sb", "2a", 0.4415, 0.3708, 0.0555], ["Sb", "2a", 0.478, 0.0445, 0.4639], ["Sb", "2a", 0.4976, 0.4563, 0.7179], ["Sb", "2a", 0.6686, 0.1509, 0.2942], ["Sb", "2a", 0.6708, 0.2135, 0.998], ["Sb", "2a", 0.867, 0.2878, 0.8101], ["Sb", "2a", 0.9052, 0.3518, 0.5303], ["S", "2a", 0.0287, 0.1596, 0.211], ["S", "2a", 0.0552, 0.4016, 0.8526], ["S", "2a", 0.0706, 0.1104, 0.5408], ["S", "2a", 0.0919, 0.4608, 0.5533], ["S", "2a", 0.2408, 0.2778, 0.7293], ["S", "2a", 0.2922, 0.2262, 0.079], ["S", "2a", 0.4089, 0.0833, 0.9522], ["S", "2a", 0.4684, 0.4032, 0.2624], ["S", "2a", 0.5088, 0.0347, 0.2765], ["S", "2a", 0.5067, 0.3422, 0.6004], ["S", "2a", 0.547, 0.4936, 0.0523], ["S", "2a", 0.6188, 0.1968, 0.461], ["S", "2a", 0.6456, 0.1659, 0.8009], ["S", "2a", 0.8491, 0.323, 1.0017], ["S", "2a", 0.8614, 0.0151, 0.6803], ["S", "2a", 0.9048, 0.2928, 0.3499]], "relaxed_in": "r²SCAN+rVV10", "starting_structure": "a measured one from the Crystallography Open Database"}, "ground_state": {"method": "r²SCAN+rVV10", "program": "our DFT code", "energy_above_hull_meV_per_atom": 0, "magnetic_order": "none"}, "run_times": {"this_property": ["Our DFT code, r²SCAN+rVV10 single point with Bader charges (56 atoms, 36 k-points): 3.1 min on 16 vCPUs (Intel Xeon)."]}}